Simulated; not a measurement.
{"series": "Core levels after a step on β-Si₃N₄(0001) with 6.0 NH₂ and 6.0 NH per nm²: ZrL₄ binds at N–H and loses L as HL", "what_changes": "the ligand L", "about": "These values are gathered from the members' own records, and the series may have further members that aren't given here. A pair of members is compared in the methods that have both. The methods disagree on it if two put it in opposite orders, each by more than any stated margin, and it's otherwise too close to tell if one is within that margin. Signs are counted likewise. A percentage is null where the mean size is within the margin. Agreement between methods doesn't show that they're right.", "quantities": [{"quantity": "Zr 3d5/2 binding energy from the clean face's vacuum level, in eV", "methods_and_checks": ["Plane-wave PAW DFT in VASP 6.6.1, as the difference of total energies with and without a core hole, corrected on a surface for the hole's periodic images. Each functional takes the same structure, which r²SCAN+rVV10 in our DFT code relaxed, mostly from a learned potential's proposal. Each element's binding energies are tied to one measured line, so the functionals' agreement on their size shows little, and it's their changes between members that test them. The runs have a frozen core, and on our test molecules r²SCAN's 2p shifts of Al, Si, P and S were on average 6 to 7% larger than all-electron PySCF's, by up to 0.6 eV, and some metals' were off by as large a share or more. A small shift whose initial- and final-state parts nearly cancel can be off by a larger one. A member with unlike atoms of an element gives the sort that its note names. Unless the quantity names an element, that atom can be of another element from one member to the next, as the one that binds comes first. Outside metals each face has its own zero, its vacuum level, so a change of binding energy between faces includes that of their potentials, and spectra wouldn't show it as it stands. Members can differ in their site and coverage, and their own records have the known errors."], "members": [{"member": "Cl", "note": "3d5/2 of Zr in Cl3Zr, bonded to 3 Cl, and to 4 N of the surface; its own record has a doubt; its sort is unchecked against measurements. Its energy was slow to settle, probably as electrons drifted into a level that the hole pulls down, so every functional's value may include some or all of that transfer.", "r²SCAN": 185.41, "HSE06": 185.43, "PBEsol": 184.99}, {"member": "NEtMe", "note": "3d5/2 of Zr in C9H24N3Zr, bonded to 3 N, and to 2 N of the surface; its own record has a doubt; its sort is unchecked against measurements", "r²SCAN": 184.3, "HSE06": 184.3, "PBEsol": 183.98}, {"member": "NMe₂", "note": "3d5/2 of Zr in C6H18N3Zr, bonded to 3 N, and to 2 N of the surface; its sort is unchecked against measurements", "r²SCAN": 184.18, "HSE06": 184.18, "PBEsol": 183.86}], "agreement": {"margin": 0.1, "all methods": {"on_each_member's_sign": {"agree": 3, "disagree": 0}, "on_each_pair's_order": {"agree": 3, "disagree": 0}}, "HSE06 against r²SCAN": {"on_each_member's_sign": {"agree": 3, "disagree": 0}, "on_each_pair's_order": {"agree": 3, "disagree": 0}, "mean_difference": 0.00667, "mean_absolute_difference_as_percent_of_the_mean_size": 0.0, "mean_absolute_difference_in_changes_between_members_as_percent_of_their_mean_size": 1.6}, "PBEsol against r²SCAN": {"on_each_member's_sign": {"agree": 3, "disagree": 0}, "on_each_pair's_order": {"agree": 3, "disagree": 0}, "mean_difference": -0.353, "mean_absolute_difference_as_percent_of_the_mean_size": 0.2, "mean_absolute_difference_in_changes_between_members_as_percent_of_their_mean_size": 8.1}}}, {"quantity": "shift from the substrate's own line, of a surface atom that the species has changed, in eV", "methods_and_checks": ["Plane-wave PAW DFT in VASP 6.6.1, as the difference of total energies with and without a core hole, corrected on a surface for the hole's periodic images. Each functional takes the same structure, which r²SCAN+rVV10 in our DFT code relaxed, mostly from a learned potential's proposal. Each element's binding energies are tied to one measured line, so the functionals' agreement on their size shows little, and it's their changes between members that test them. The runs have a frozen core, and on our test molecules r²SCAN's 2p shifts of Al, Si, P and S were on average 6 to 7% larger than all-electron PySCF's, by up to 0.6 eV, and some metals' were off by as large a share or more. A small shift whose initial- and final-state parts nearly cancel can be off by a larger one. A member with unlike atoms of an element gives the sort that its note names. Unless the quantity names an element, that atom can be of another element from one member to the next, as the one that binds comes first. Outside metals each face has its own zero, its vacuum level, so a change of binding energy between faces includes that of their potentials, and spectra wouldn't show it as it stands. Members can differ in their site and coverage, and their own records have the known errors."], "members": [{"member": "Cl", "note": "1s of surface N bonded to 2 Si, and to Zr of the species; its own record has a doubt; its sort is unchecked against measurements", "r²SCAN": -0.51, "HSE06": -0.49, "PBEsol": -0.45}, {"member": "NEtMe", "note": "1s of surface N bonded to H and Si, and to Zr of the species; its own record has a doubt; its sort is unchecked against measurements", "r²SCAN": -0.24, "HSE06": -0.21, "PBEsol": -0.24}, {"member": "NMe₂", "note": "1s of surface N bonded to H and Si, and to Zr of the species; its sort is unchecked against measurements", "r²SCAN": -0.3, "HSE06": -0.27, "PBEsol": -0.28}], "agreement": {"margin": 0.1, "all methods": {"on_each_member's_sign": {"agree": 3, "disagree": 0}, "on_each_pair's_order": {"agree": 2, "disagree": 0, "too_close_to_tell": 1}}, "HSE06 against r²SCAN": {"on_each_member's_sign": {"agree": 3, "disagree": 0}, "on_each_pair's_order": {"agree": 2, "disagree": 0, "too_close_to_tell": 1}, "mean_difference": 0.0267, "mean_absolute_difference_as_percent_of_the_mean_size": 7.6, "mean_absolute_difference_in_changes_between_members_as_percent_of_their_mean_size": 3.7}, "PBEsol against r²SCAN": {"on_each_member's_sign": {"agree": 3, "disagree": 0}, "on_each_pair's_order": {"agree": 2, "disagree": 0, "too_close_to_tell": 1}, "mean_difference": 0.0267, "mean_absolute_difference_as_percent_of_the_mean_size": 7.6, "mean_absolute_difference_in_changes_between_members_as_percent_of_their_mean_size": 22.2}}}, {"quantity": "N 1s binding energy from the clean face's vacuum level, in eV", "methods_and_checks": ["Plane-wave PAW DFT in VASP 6.6.1, as the difference of total energies with and without a core hole, corrected on a surface for the hole's periodic images. Each functional takes the same structure, which r²SCAN+rVV10 in our DFT code relaxed, mostly from a learned potential's proposal. Each element's binding energies are tied to one measured line, so the functionals' agreement on their size shows little, and it's their changes between members that test them. The runs have a frozen core, and on our test molecules r²SCAN's 2p shifts of Al, Si, P and S were on average 6 to 7% larger than all-electron PySCF's, by up to 0.6 eV, and some metals' were off by as large a share or more. A small shift whose initial- and final-state parts nearly cancel can be off by a larger one. A member with unlike atoms of an element gives the sort that its note names. Unless the quantity names an element, that atom can be of another element from one member to the next, as the one that binds comes first. Outside metals each face has its own zero, its vacuum level, so a change of binding energy between faces includes that of their potentials, and spectra wouldn't show it as it stands. Members can differ in their site and coverage, and their own records have the known errors."], "members": [{"member": "NEtMe", "note": "1s of N in C9H24N3Zr, bonded to 2 C and Zr; its own record has a doubt; its sort is unchecked against measurements", "r²SCAN": 401.19, "HSE06": 401.23, "PBEsol": 401.38}, {"member": "NMe₂", "note": "1s of N in C6H18N3Zr, bonded to 2 C and Zr; its sort is unchecked against measurements", "r²SCAN": 401.21, "HSE06": 401.24, "PBEsol": 401.39}], "agreement": {"margin": 0.1, "all methods": {"on_each_member's_sign": {"agree": 2, "disagree": 0}, "on_each_pair's_order": {"agree": 0, "disagree": 0, "too_close_to_tell": 1}}, "HSE06 against r²SCAN": {"on_each_member's_sign": {"agree": 2, "disagree": 0}, "on_each_pair's_order": {"agree": 0, "disagree": 0, "too_close_to_tell": 1}, "mean_difference": 0.035, "mean_absolute_difference_as_percent_of_the_mean_size": 0.0, "mean_absolute_difference_in_changes_between_members_as_percent_of_their_mean_size": null}, "PBEsol against r²SCAN": {"on_each_member's_sign": {"agree": 2, "disagree": 0}, "on_each_pair's_order": {"agree": 0, "disagree": 0, "too_close_to_tell": 1}, "mean_difference": 0.185, "mean_absolute_difference_as_percent_of_the_mean_size": 0.0, "mean_absolute_difference_in_changes_between_members_as_percent_of_their_mean_size": null}}}, {"quantity": "C 1s binding energy from the clean face's vacuum level, in eV", "methods_and_checks": ["Plane-wave PAW DFT in VASP 6.6.1, as the difference of total energies with and without a core hole, corrected on a surface for the hole's periodic images. Each functional takes the same structure, which r²SCAN+rVV10 in our DFT code relaxed, mostly from a learned potential's proposal. Each element's binding energies are tied to one measured line, so the functionals' agreement on their size shows little, and it's their changes between members that test them. The runs have a frozen core, and on our test molecules r²SCAN's 2p shifts of Al, Si, P and S were on average 6 to 7% larger than all-electron PySCF's, by up to 0.6 eV, and some metals' were off by as large a share or more. A small shift whose initial- and final-state parts nearly cancel can be off by a larger one. A member with unlike atoms of an element gives the sort that its note names. Unless the quantity names an element, that atom can be of another element from one member to the next, as the one that binds comes first. Outside metals each face has its own zero, its vacuum level, so a change of binding energy between faces includes that of their potentials, and spectra wouldn't show it as it stands. Members can differ in their site and coverage, and their own records have the known errors."], "members": [{"member": "NEtMe", "note": "1s of C in C9H24N3Zr, bonded to 3 H and N; its own record has a doubt; its sort is unchecked against measurements", "r²SCAN": 289.18, "HSE06": 289.18, "PBEsol": 289.16}, {"member": "NMe₂", "note": "1s of C in C6H18N3Zr, bonded to 3 H and N; its sort is unchecked against measurements", "r²SCAN": 289.17, "HSE06": 289.18, "PBEsol": 289.16}], "agreement": {"margin": 0.1, "all methods": {"on_each_member's_sign": {"agree": 2, "disagree": 0}, "on_each_pair's_order": {"agree": 0, "disagree": 0, "too_close_to_tell": 1}}, "HSE06 against r²SCAN": {"on_each_member's_sign": {"agree": 2, "disagree": 0}, "on_each_pair's_order": {"agree": 0, "disagree": 0, "too_close_to_tell": 1}, "mean_difference": 0.005, "mean_absolute_difference_as_percent_of_the_mean_size": 0.0, "mean_absolute_difference_in_changes_between_members_as_percent_of_their_mean_size": null}, "PBEsol against r²SCAN": {"on_each_member's_sign": {"agree": 2, "disagree": 0}, "on_each_pair's_order": {"agree": 0, "disagree": 0, "too_close_to_tell": 1}, "mean_difference": -0.015, "mean_absolute_difference_as_percent_of_the_mean_size": 0.0, "mean_absolute_difference_in_changes_between_members_as_percent_of_their_mean_size": null}}}]}